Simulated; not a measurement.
{"formula": "Ag2Au3Sn2", "space_group": "P-1", "property": "plasma frequency and Fermi velocity", "method": {"name": "r²SCAN", "program": "The DFT code and BoltzTraP2 26.3.1", "known_error": "In our tests on 28 metals, its plasma frequencies missed the measured ones by 13% in the median and were mostly too high, most of all in the magnets Fe and FeSn, at 1.7 and 2.6 times the measured."}, "notes": ["BoltzTraP2 interpolated the bands from 2080 irreducible k-points. The sums over the Fermi surface are at 300 K, without spin–orbit coupling. The plasma frequency is Drude's, unscreened. All electrons are taken to have one mean free path λ, which isn't calculated. Correlations that make electrons heavier are left out."], "values": {"plasma_frequency_eV": 5.87, "rms_fermi_velocity_1e5_m_per_s": 9.52, "resistivity_times_mean_free_path_1e-16_ohm_m2": 14.3, "lowest_plasma_frequency_eV": 5.44, "highest_plasma_frequency_eV": 6.36, "resistivity_times_mean_free_path_along_best_axis_1e-16_ohm_m2": 12.2, "resistivity_times_mean_free_path_along_worst_axis_1e-16_ohm_m2": 16.4}, "structure": {"cell": {"a": 4.371, "b": 4.907, "c": 7.139, "alpha": 82.78, "beta": 80.75, "gamma": 68.81}, "sites": [["Ag", "2i", 0.164, 0.7062, 0.4422], ["Au", "1a", 0, 0, 0], ["Au", "2i", 0.26, 0.4388, 0.833], ["Sn", "2i", 0.3923, 0.1595, 0.2474]], "relaxed_in": "r²SCAN", "starting_structure": "a calculated one from the Alexandria database"}, "ground_state": {"method": "r²SCAN", "program": "dft", "energy_above_hull_meV_per_atom": 104, "magnetic_order": "none"}, "notes_on_the_results": {"notes": ["The plasma frequency is 6.36 eV at 22° from [110], 5.78 at 16° from [1−10] and 5.44 at 19° from c, with a root mean square of 5.87. On their own k-mesh, these sums have 0.29 states per eV and atom at the Fermi level.", "The resistivity times λ is 12.2 × 10⁻¹⁶ Ω m² at 24° from [110], 15.0 at 5° from [1−10] and 16.4 at 11° from c, with a harmonic mean of 14.3."]}, "run_times": {"this_property": ["r²SCAN single point with band energies, 6 runs (7 atoms, 360 k-points): from 9 s (bands at 320 k-points) to 35 s (bands at 1,040 k-points) on 16 vCPUs, summing to 2.3 min.", "BoltzTraP2, band interpolation and Boltzmann transport, 3 runs (7 atoms, 4 bands): from 11 s (781 irreducible k-points) to 35 s (2,080 irreducible k-points) on 4 vCPUs (AMD EPYC), summing to 59 s.", "Together these used 40 vCPU-minutes."]}}